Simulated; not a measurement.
{"formula": "Mn2Ni5Ge", "space_group": "Pbam", "property": "electric field gradients and quadrupole couplings", "method": {"name": "r²SCAN", "program": "our DFT code", "known_error": "In our tests on 74 crystals, none a known magnet or with a U, 83 quadrupole couplings lay typically 10% from the measured ones, but small ones can be far off, and in four salts with nearly degenerate d orbitals Fe's Mössbauer splittings were mostly 1.6 to 3 times too large."}, "notes": ["The gradients are for atoms at rest. Vzz is the tensor's principal value of largest size. A coupling is the size of eQVzz/h, for the isotope's tabulated quadrupole moment Q (Stone, IAEA, INDC(NDS)-0833, 2021). A site's number counts its element's sites in the structure's order.", "The gradients are those of the magnetic state, whose order, uneven filling of the orbitals or slight distortion can give a site a gradient or an asymmetry that the structure's symmetry forbids. Where it makes a site's atoms differ, the largest is given. An NQR line leaves out the hyperfine field of that order, which would split it.", "The remaining notes are on the crystal's structure and ground state.", "r²SCAN can give a metal moments that are too large, or that the real one lacks, and can choose the wrong order."], "caution": "Some of these results are doubtful; see the notes after them.", "values": {"sites": {"Mn": {"Vzz_1e21_V_per_m2": -1.74, "asymmetry": 0.04, "Vzz_axis": "at 41° to its shortest bond (to Ni)", "isotope": "55Mn", "quadrupole_coupling_size_MHz": 13.9, "highest_NQR_line_MHz": 4.17}, "Ni1": {"Vzz_1e21_V_per_m2": 1.95, "asymmetry": 0.54, "isotope": "61Ni", "quadrupole_coupling_size_MHz": 7.65, "highest_NQR_line_MHz": 4.01}, "Ni2": {"Vzz_1e21_V_per_m2": -2.19, "asymmetry": 0.45, "isotope": "61Ni", "quadrupole_coupling_size_MHz": 8.58, "highest_NQR_line_MHz": 4.43}, "Ni3": {"Vzz_1e21_V_per_m2": -1.11, "asymmetry": 0.97, "isotope": "61Ni", "quadrupole_coupling_size_MHz": 4.36, "highest_NQR_line_MHz": 2.5}, "Ge": {"Vzz_1e21_V_per_m2": -2.56, "asymmetry": 0.7, "isotope": "73Ge", "quadrupole_coupling_size_MHz": 12.1, "highest_NQR_line_MHz": 1.94}}}, "structure": {"cell": {"a": 5.03, "b": 9.98, "c": 3.705}, "sites": [["Mn", "4g", 0.2057, 0.1354, 0], ["Ni", "2b", 0, 0, 0.5], ["Ni", "4g", 0.2148, 0.3833, 0], ["Ni", "4h", 0.0441, 0.7487, 0.5], ["Ge", "2d", 0, 0.5, 0.5]], "relaxed_in": "r²SCAN", "starting_structure": "a calculated one from the Alexandria database"}, "ground_state": {"method": "r²SCAN", "program": "our DFT code", "energy_above_hull_meV_per_atom": 0, "magnetic_order": "ferromagnetic"}, "notes_on_the_results": {"notes": ["Among the atoms of Mn, Vzz lies along 2 different directions.", "By Löwdin's projections, Mn's d orbitals hold 5.66 electrons, and dxy + dx²−y² − (dxz + dyz)/2 − dz² is −0.04, with z along the axis of Vzz. These counts move charge from anions to cations, so they compare only between sites with like neighbours, and to about 0.03 electron. A positive imbalance makes Vzz more positive, but uneven p orbitals, which aren't counted, often outweigh it.", "The gradient at Ni1, Ni2 and Ni3 is less sure than the known error says. In our repeats of gradients over 0.3 × 10²¹ V/m² that passed our other checks, our DFT code's and VASP's sizes differed by over a quarter at 17 of 48 sites of Ni and 12 of 44 of Ir, against 4% of all others.", "At Ni1, Ni2, Ni3 and Ge, a coarser mesh of k-points may change the gradient by up to a quarter, or by 0.04 × 10²¹ V/m² where it is small.", "Where the asymmetry is near 1, Vzz's sign and axis say little."]}, "run_times": {"this_property": ["Our DFT code, r²SCAN single point with electric field gradients, 2 runs (16 atoms, spin-polarised): 65 s (504 k-points) and 1.7 min (1,000 k-points) on 16 vCPUs (AMD EPYC).", "Our DFT code, r²SCAN single point (16 atoms, 504 k-points, spin-polarised): 77 s on 16 vCPUs (AMD EPYC).", "Together these used 65 vCPU-minutes."]}}